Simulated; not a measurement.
{"formula": "MnIrZn4", "space_group": "Cmcm", "property": "Mössbauer parameters", "of": {"nucleus": "193Ir"}, "method": {"name": "r²SCAN", "program": "dft", "known_error": "These runs use the DFT code's usual PAW data, as the ground state did."}, "notes": ["The hyperfine field rests on the calculated magnetic order, leaves out its orbital and dipolar parts, which can be as large, and isn't given as a value. It has hardly been tested at this nucleus, and may be several times off.", "Spin–orbit coupling is left out, which can move the gradients at and beside Ir. In our tests it moved some heavy elements' by next to nothing, and Bi's in Bi₂Se₃ by over half.", "The gradients are those of the magnetic state, whose order, uneven filling of the orbitals or slight distortion can give a site a gradient or an asymmetry that the structure's symmetry forbids.", "The remaining notes are on the crystal's structure and ground state.", "r²SCAN can give a metal moments that are too large, or that the real one lacks, and can choose the wrong order."], "values": {"sites": {"Ir": {"isomer_shift_mm_per_s": -0.69, "quadrupole_splitting_mm_per_s": -2.07, "Vzz_1e21_V_per_m2": -13.4, "asymmetry": 0.04, "Vzz_axis": "along a (towards a neighbouring Mn)", "contact_hyperfine_field_T": null}}}, "structure": {"cell": {"a": 5.349, "b": 14.614, "c": 4.228}, "sites": [["Mn", "4c", 0, 0.1204, 0.25], ["Ir", "4c", 0, 0.6296, 0.25], ["Zn", "8g", 0.2384, 0.4583, 0.25], ["Zn", "8g", 0.2478, 0.2922, 0.25]], "relaxed_in": "r²SCAN", "starting_structure": "a calculated one from the Alexandria database"}, "ground_state": {"method": "r²SCAN", "program": "dft", "energy_above_hull_meV_per_atom": 7, "magnetic_order": "antiferromagnetic"}, "notes_on_the_results": {"notes": ["The parameters are for atoms at rest. Velocities are for the γ ray of 73 keV. The splitting has the sign of eQVzz, for the ground level's tabulated quadrupole moment Q of +751 mb (Stone, IAEA, INDC(NDS)-0833, 2021).", "At Ir the calculation gives a contact hyperfine field of size 17.2 T.", "By Löwdin's projections in the DFT code, Ir's d orbitals hold 8.53 electrons, and dxy + dx²−y² − (dxz + dyz)/2 − dz² is +0.13, with z along the axis of Vzz. These counts move charge from anions to cations, so they compare only between sites with like neighbours, and to about 0.03 electron. A positive imbalance makes Vzz more positive, but uneven p orbitals, which aren't counted, often outweigh it.", "The isomer shift is against Ir metal, from the density at the nucleus by a straight line that is fitted to the measured shifts of 7 sites. So few sites make the known error itself unsure, and five of them are complex ions, which we calculated in salts of our own choice."]}, "run_times": {"this_property": ["r²SCAN single point with electric field gradients (24 atoms, 576 k-points, spin-polarised): 3.9 min on 16 vCPUs (Intel Xeon).", "r²SCAN single point with electric field gradients on a coarser k-mesh as a check (24 atoms, 280 k-points, spin-polarised): 3.2 min on 16 vCPUs (Intel Xeon).", "r²SCAN single point (24 atoms, 280 k-points, spin-polarised): 5.5 min on 16 vCPUs (Intel Xeon).", "Together these used 3.4 vCPU-hours."]}}